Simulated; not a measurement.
{"formula": "Cu3MgScSe4", "space_group": "P-43m", "property": "dielectric response", "method": {"name": "r²SCAN perturbation theory, at 0 K", "program": "dft", "known_error": "In our tests against measurements, in r²SCAN, electronic permittivities over 5, in transition metals' compounds, were typically 16% too high (12 crystals), and static ones under 20 in those compounds were 13% off (10, mostly measured at room temperature)."}, "notes": ["Our six compounds of Cu had electronic permittivities 15 to 38% too high.", "The indices and the reflectance, at normal incidence, hold well below the gap and above the vibrations, and the polarisability is by Clausius and Mossotti's relation.", "Tensors have x along a and y in the plane of a and b, and a Born tensor is that of the atom at its site's listed position, with a row for each direction of the field.", "The listed frequencies are harmonic, at Γ and transverse, with each degenerate set given once. Stability away from Γ wasn't calculated.", "The static permittivity is for a cell that keeps its shape, so it leaves out any part from a piezoelectric strain.", "The remaining notes are on the crystal's structure and ground state.", "r²SCAN puts Cu's and Ag's filled d levels too high, so such a compound's gap is typically 0.6 to 1.1 eV too narrow, and can close."], "caution": "Some of these results are doubtful; see the notes after them.", "structure": {"cell": {"a": 5.816}, "sites": [["Cu", "3c", 0, 0.5, 0.5], ["Mg", "1a", 0, 0, 0], ["Sc", "1b", 0.5, 0.5, 0.5], ["Se", "4e", 0.252, 0.252, 0.252]], "relaxed_in": "r²SCAN", "starting_structure": "a calculated one from the Alexandria database"}, "values": {"static_permittivity": 9.29, "electronic_permittivity": 6.69, "ionic_permittivity": 2.61, "refractive_index": 2.59, "principal_refractive_indices": [2.586, 2.586, 2.586], "birefringence": 0.0, "reflectance_below_the_gap": 0.196, "electronic_polarisability_Å3_per_formula_unit": 30.7, "static_permittivity_tensor": [[9.29, 0, 0], [0, 9.29, 0], [0, 0, 9.29]], "electronic_permittivity_tensor": [[6.69, 0, 0], [0, 6.69, 0], [0, 0, 6.69]], "born_charges_e": [{"site": "Cu", "mean": 0.68, "tensor": [[0.58, 0, 0], [0, 0.73, 0], [0, 0, 0.73]]}, {"site": "Mg", "mean": 2.51}, {"site": "Sc", "mean": 2.22}, {"site": "Se", "mean": -1.69, "tensor": [[-1.69, -0.55, -0.55], [-0.55, -1.69, -0.55], [-0.55, -0.55, -1.69]]}], "infrared_active_frequencies_cm-1": [102, 112, 141, 269, 331], "permittivity_that_each_adds": [0.38, 0.24, 0.72, 0.5, 0.76], "other_optical_frequencies_cm-1": [62, 137, 144, 246], "highest_polar_longitudinal_frequency_cm-1": 353}, "ground_state": {"method": "r²SCAN", "program": "dft", "energy_above_hull_meV_per_atom": 96, "magnetic_order": "none"}, "notes_on_the_results": {"notes": ["The k-mesh may be coarse for the vibrations. It wasn't refined further, since a small error in their forces would change the static permittivity by under 4%.", "Of the 2.61 that the ions add to the mean permittivity, 0.76 comes from the vibration at 331 cm⁻¹ (kinetic energy 57% Sc and 36% Se), 0.72 from that at 141 cm⁻¹ (62% Cu and 37% Se) and 0.50 from that at 269 cm⁻¹ (76% Mg and 16% Sc). The lowest vibration that adds 0.1 or more is at 102 cm⁻¹ (51% Se, 20% Cu, 18% Sc and 11% Mg), and adds 0.38. The polar vibrations' mean frequency, weighted by what each adds and taken over inverse squares, is 157 cm⁻¹.", "The lowest optical vibration's kinetic energy is 71% Cu and 29% Se, and the highest one's 57% Sc and 36% Se."]}, "run_times": {"this_property": ["r²SCAN DFPT Γ-point phonons, permittivity and Born charges with their ground state (9 atoms, 5×5×5 k-mesh, further k-points of its own for the field's response): 53 s on 16 vCPUs (Intel Xeon)."]}}